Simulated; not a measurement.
{"formula": "Ag2F5", "space_group": "P-1", "property": "vacancy", "of": {"defect": "Ag vacancy", "site": ["Ag", "2i", 0.4561, 0.7786, 0.2517], "charge": 0}, "method": {"name": "r²SCAN supercell, relaxed in a fixed cell", "program": "dft", "known_error": "In 25 pure metals the vacancy's energy was 0.3 eV from the measured one on average and up to 1.1 eV off, and five vacancies other than O's in compounds with a gap were 0.2 to 1.1 eV too low; no alloy or metallic compound was checked, and of magnetic compounds only two oxides, whose O vacancies were 0.3 and 0.9 eV too high."}, "notes": ["It is in a ferrimagnetic supercell of 112 atoms that repeats every 10.6 Å.", "In the compound the chemical potential of Ag is at most its element's, and wherever it is lower, the vacancy costs less by as much.", "Only the neutral defect was calculated, though in a crystal with a gap a charged one may cost less.", "An element's sites are numbered in the order in which the structure lists them.", "The remaining notes are on the crystal's structure and ground state.", "r²SCAN can choose the wrong magnetic order, or give one to a crystal that really has none."], "caution": "Some of these results are doubtful; see the notes after them.", "values": {"formation_energy_with_its_atom_put_in_its_element_eV": 4.07, "the_same_with_no_atom_moved_eV": 5.0, "element_as": "fcc Ag (space group Fm-3m)", "change_of_net_moment_muB": 1.0}, "structure": {"cell": {"a": 4.923, "b": 7.373, "c": 11.178, "alpha": 88.72, "beta": 90.75, "gamma": 105.72}, "sites": [["Ag", "1a", 0, 0, 0], ["Ag", "1b", 0, 0, 0.5], ["Ag", "1c", 0, 0.5, 0], ["Ag", "1g", 0, 0.5, 0.5], ["Ag", "2i", 0.455, 0.2876, 0.2672], ["Ag", "2i", 0.4561, 0.7786, 0.2517], ["F", "2i", 0.0151, 0.6594, 0.6355], ["F", "2i", 0.069, 0.7766, 0.9234], ["F", "2i", 0.1164, 0.6256, 0.1599], ["F", "2i", 0.1639, 0.7304, 0.4079], ["F", "2i", 0.2103, 0.0551, 0.6595], ["F", "2i", 0.3092, 0.1677, 0.9133], ["F", "2i", 0.3439, 0.0497, 0.1845], ["F", "2i", 0.3878, 0.1457, 0.4191], ["F", "2i", 0.4414, 0.4749, 0.6483], ["F", "2i", 0.47, 0.5724, 0.8803]], "relaxed_in": "r²SCAN", "starting_structure": "a measured one from the Crystallography Open Database"}, "ground_state": {"method": "r²SCAN", "program": "dft", "energy_above_hull_meV_per_atom": 0, "magnetic_order": "ferrimagnetic"}, "notes_on_the_results": {"notes": ["Those differ slightly, which adds to the error of any difference between the runs, and can by itself fail a check.", "Of the sites that DFT relaxed, the cheapest is Ag6.", "Relaxing moves the nearest atoms: 6 F by 0.06 to 0.28 Å outwards.", "The crystal's gap in r²SCAN is 0.43 eV, and the vacancy leaves 1.0 empty states in it, about 0.2 eV above the valence band.", "Many real oxides, nitrides and halides trap a hole on one or two anions beside a cation's vacancy, and a functional without exact exchange tends to spread it. So such a vacancy's empty levels may lie much deeper in the gap, and nothing here shows that it is a shallow acceptor.", "A learned potential (PET-OMat) gave DFT its first guesses. It also pushed the atoms around this vacancy to look for other minima, and the lowest that it reached in that way led DFT to a higher form. Also relaxed: Ag4 from the undistorted crystal, 0.01 eV higher (its largest move is Ag's 1.32 Å, its shortest new contact is Ag–F at 1.92 Å and its highest filled level lies about 0.1 eV above the valence band); Ag2 from its first guess, 0.11 eV higher (its largest move is F's 0.24 Å); Ag1 from its first guess, 0.21 eV higher (its largest move is F's 0.31 Å and its highest filled level lies about 0.2 eV above the valence band); Ag2 from a pushed guess, 0.25 eV higher; Ag4 from a pushed guess, 0.25 eV higher; Ag6 from a pushed guess, 0.30 eV higher; Ag3 from its first guess, 0.31 eV higher; Ag4 from its first guess, 0.48 eV higher; Ag3 from a pushed guess, 0.52 eV higher; Ag1 from a pushed guess, 0.52 eV higher; Ag5 from its first guess, 0.58 eV higher; Ag5 from the undistorted crystal, 1.19 eV higher.", "The remaining notes are on the crystal's structure and ground state.", "Its opposed Ag moments are equal, as in an antiferromagnet, and it counts as ferrimagnetic only because no symmetry relates their sites.", "Against the structure on which the magnetic orders were first compared, the lowest one's relaxation strains the crystal by up to 1.1% and shifts atoms by up to 0.15 Å.", "Without a U, the gap in r²SCAN of a compound with moments on an open d shell can be several times too narrow."]}, "run_times": {"this_property": ["The learned potential PET-OMat, relaxations of a supercell with a vacancy (111 atoms, 6 defect positions): 7.5 min on 16 vCPUs (AMD EPYC).", "r²SCAN relaxation in a fixed cell, 15 runs (8 k-points, spin-polarised): from 84 s (111 atoms, 4 steps) to 7.7 min (111 atoms, 16 steps) on 16 vCPUs (AMD EPYC), summing to 58 min.", "r²SCAN single point, 42 runs (spin-polarised): from 15 s (28 atoms, 32 k-points) to 6.2 min (111 atoms, 32 k-points) on 16 vCPUs (AMD EPYC), summing to 90 min.", "r²SCAN relaxation in a fixed cell, 2 runs (111 atoms, 8 k-points, spin-polarised): 45 min (8 steps) and 70 min (13 steps) on 16 vCPUs (AMD EPYC).", "Together these used 72 vCPU-hours.", "Its runs, timed or not, include those on the perfect crystal, but not any shared ones behind its element's energy."]}}